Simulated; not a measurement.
{"series": "On fluorinated monoclinic ZrO₂(-111), with 18.0 F per nm², a reagent hands one Br to one Zr atom, and leaves with one of the surface's halogen atoms", "what_changes": "the reagent", "about": "These values are gathered from the members' own records, and the series may have further members that aren't given here. A pair of members is compared in the methods that have both. The methods disagree on it if two put it in opposite orders, each by more than any stated margin, and it's otherwise too close to tell if one is within that margin. Signs are counted likewise. A percentage is null where the mean size is within the margin. Agreement between methods doesn't show that they're right.", "quantities": [{"quantity": "the largest rise on the whole way from the reactants to the products, any desorption included, in eV", "methods_and_checks": ["A model of a step in thermal atomic layer etching. Materials and reagents are varied systematically, so this pair needn't be a known or workable etch. A star marks what is bound to the surface. Each gas is the one written molecule, though some would condense or form dimers, as those of Al and Ga do strongly. Plane-wave PAW DFT on slabs in the DFT code, with no zero-point terms. A learned potential proposed the structures, r²SCAN+rVV10 converged them, and any other method is a single point on those. This sort missed our check against the temperatures at which chlorosilanes begin to exchange Cl for F on fluoride powders, which tests only an order. Over 14 cases, the path's highest point over the free reagent in r²SCAN+rVV10 put 16 of 22 like pairs (73%) in the measured order, where the mark was 75% and chance gives 50%. No other reagent or sort of surface was tested. Si(CH₃)₄, which doesn't react, lay above SiCl₄ on 5 of the 5 fluorides that have both values, where the mark was 5 of 6. No single step's measured barrier was found. RPBE has no dispersion term, so can put a state that dispersion binds, as it does a large adsorbed molecule, far too high. The methods' agreement is therefore also counted without it. A search with twice the effort and another seed led DFT to a highest saddle or a product over 0.1 eV lower in 8 of 28 repeated cases (by up to 1.19 eV), and to another sort of outcome in 3. On bare oxides alone, it found a lower one in 4 of 7. "], "members": [{"member": "BBr₃", "note": "F* + BBr₃ → Br* + BFBr₂. B goes to a terminal F that isn't bonded to that Zr atom. The path starts after a move of one of the surface's F, whose barrier is unknown. A rearrangement probably hides the desorption's cost, so it may be far too low. It's on the prepared surface, which can rebuild to a lower form. Its own record lists a doubt.", "r²SCAN+rVV10": 0.42, "HSE06-D3(BJ)": 0.48, "rev-vdW-DF2": 0.51, "RPBE": 1.6, "ωB97M-V": 0.37}, {"member": "HBr", "note": "F* + HBr → Br* + HF. H goes to a terminal F that isn't bonded to that Zr atom. Once the gas had left, the ligand moved to another atom. The path was followed only to where the leaving halogen is still bonded to the surface, so a saddle may follow, and the rise may be larger. It's on the prepared surface, which can rebuild to a lower form. In r²SCAN+rVV10 it is the leaving molecule's desorption (with any later settling of the surface), after the exchange, from the most strongly bound state that a separate search found, into which no path was calculated. Along the path alone it's 0.71 eV. No saddle was found on its path. Its own record lists a doubt.", "r²SCAN+rVV10": 0.82, "HSE06-D3(BJ)": 0.73, "rev-vdW-DF2": 0.65, "RPBE": 0.74, "ωB97M-V": 0.75}, {"member": "SiBr₄", "note": "F* + SiBr₄ → Br* + SiFBr₃. Si goes to a terminal F of the same Zr atom. It's on the prepared surface, which can rebuild to a lower form. Its path ends far above the lowest product."}], "agreement": {"margin": 0.03, "all methods but RPBE": {"on_each_member's_sign": {"agree": 2, "disagree": 0}, "on_each_pair's_order": {"agree": 1, "disagree": 0}}, "all methods": {"on_each_member's_sign": {"agree": 2, "disagree": 0}, "on_each_pair's_order": {"agree": 0, "disagree": 1}}, "HSE06-D3(BJ) against r²SCAN+rVV10": {"on_each_member's_sign": {"agree": 2, "disagree": 0}, "on_each_pair's_order": {"agree": 1, "disagree": 0}, "mean_difference": -0.015, "mean_absolute_difference_as_percent_of_the_mean_size": 12.1, "mean_absolute_difference_in_changes_between_members_as_percent_of_their_mean_size": 37.5}, "rev-vdW-DF2 against r²SCAN+rVV10": {"on_each_member's_sign": {"agree": 2, "disagree": 0}, "on_each_pair's_order": {"agree": 1, "disagree": 0}, "mean_difference": -0.04, "mean_absolute_difference_as_percent_of_the_mean_size": 21.0, "mean_absolute_difference_in_changes_between_members_as_percent_of_their_mean_size": 65.0}, "ωB97M-V against r²SCAN+rVV10": {"on_each_member's_sign": {"agree": 2, "disagree": 0}, "on_each_pair's_order": {"agree": 1, "disagree": 0}, "mean_difference": -0.06, "mean_absolute_difference_as_percent_of_the_mean_size": 9.7, "mean_absolute_difference_in_changes_between_members_as_percent_of_their_mean_size": 5.0}, "RPBE against r²SCAN+rVV10": {"on_each_member's_sign": {"agree": 2, "disagree": 0}, "on_each_pair's_order": {"agree": 0, "disagree": 1}, "mean_difference": 0.55, "mean_absolute_difference_as_percent_of_the_mean_size": 101.6, "mean_absolute_difference_in_changes_between_members_as_percent_of_their_mean_size": 315.0}}}, {"quantity": "the adsorption energy, in eV", "methods_and_checks": ["A model of a step in thermal atomic layer etching. Materials and reagents are varied systematically, so this pair needn't be a known or workable etch. A star marks what is bound to the surface. Each gas is the one written molecule, though some would condense or form dimers, as those of Al and Ga do strongly. Plane-wave PAW DFT on slabs in the DFT code, with no zero-point terms. A learned potential proposed the structures, r²SCAN+rVV10 converged them, and any other method is a single point on those. This sort missed our check against the temperatures at which chlorosilanes begin to exchange Cl for F on fluoride powders, which tests only an order. Over 14 cases, the path's highest point over the free reagent in r²SCAN+rVV10 put 16 of 22 like pairs (73%) in the measured order, where the mark was 75% and chance gives 50%. No other reagent or sort of surface was tested. Si(CH₃)₄, which doesn't react, lay above SiCl₄ on 5 of the 5 fluorides that have both values, where the mark was 5 of 6. No single step's measured barrier was found. RPBE has no dispersion term, so can put a state that dispersion binds, as it does a large adsorbed molecule, far too high. The methods' agreement is therefore also counted without it. A search with twice the effort and another seed led DFT to a highest saddle or a product over 0.1 eV lower in 8 of 28 repeated cases (by up to 1.19 eV), and to another sort of outcome in 3. On bare oxides alone, it found a lower one in 4 of 7. "], "members": [{"member": "BBr₃", "note": "F* + BBr₃ → Br* + BFBr₂. It's on the prepared surface, which can rebuild to a lower form. Its own record lists a doubt.", "r²SCAN+rVV10": -0.48, "HSE06-D3(BJ)": -0.63, "rev-vdW-DF2": -0.36, "RPBE": 0.38, "ωB97M-V": -0.53}, {"member": "HBr", "note": "F* + HBr → Br* + HF. Once the gas had left, the ligand moved to another atom. It's on the prepared surface, which can rebuild to a lower form. Its own record lists a doubt.", "r²SCAN+rVV10": -0.36, "HSE06-D3(BJ)": -0.4, "rev-vdW-DF2": -0.26, "RPBE": 0.26, "ωB97M-V": -0.37}, {"member": "SiBr₄", "note": "F* + SiBr₄ → Br* + SiFBr₃. It's on the prepared surface, which can rebuild to a lower form. Its own record lists a doubt.", "r²SCAN+rVV10": -0.51, "HSE06-D3(BJ)": -0.71, "rev-vdW-DF2": -0.39, "RPBE": 0.39, "ωB97M-V": -0.56}], "agreement": {"margin": 0.03, "all methods but RPBE": {"on_each_member's_sign": {"agree": 3, "disagree": 0}, "on_each_pair's_order": {"agree": 2, "disagree": 0, "too_close_to_tell": 1}}, "all methods": {"on_each_member's_sign": {"agree": 0, "disagree": 3}, "on_each_pair's_order": {"agree": 0, "disagree": 2, "too_close_to_tell": 1}}, "HSE06-D3(BJ) against r²SCAN+rVV10": {"on_each_member's_sign": {"agree": 3, "disagree": 0}, "on_each_pair's_order": {"agree": 2, "disagree": 0, "too_close_to_tell": 1}, "mean_difference": -0.13, "mean_absolute_difference_as_percent_of_the_mean_size": 28.9, "mean_absolute_difference_in_changes_between_members_as_percent_of_their_mean_size": 106.7}, "rev-vdW-DF2 against r²SCAN+rVV10": {"on_each_member's_sign": {"agree": 3, "disagree": 0}, "on_each_pair's_order": {"agree": 2, "disagree": 0, "too_close_to_tell": 1}, "mean_difference": 0.113, "mean_absolute_difference_as_percent_of_the_mean_size": 25.2, "mean_absolute_difference_in_changes_between_members_as_percent_of_their_mean_size": 13.3}, "ωB97M-V against r²SCAN+rVV10": {"on_each_member's_sign": {"agree": 3, "disagree": 0}, "on_each_pair's_order": {"agree": 2, "disagree": 0, "too_close_to_tell": 1}, "mean_difference": -0.0367, "mean_absolute_difference_as_percent_of_the_mean_size": 8.1, "mean_absolute_difference_in_changes_between_members_as_percent_of_their_mean_size": 26.7}, "RPBE against r²SCAN+rVV10": {"on_each_member's_sign": {"agree": 0, "disagree": 3}, "on_each_pair's_order": {"agree": 0, "disagree": 2, "too_close_to_tell": 1}, "mean_difference": 0.793, "mean_absolute_difference_as_percent_of_the_mean_size": 176.3, "mean_absolute_difference_in_changes_between_members_as_percent_of_their_mean_size": 186.7}}}, {"quantity": "the reaction energy, in eV", "methods_and_checks": ["A model of a step in thermal atomic layer etching. Materials and reagents are varied systematically, so this pair needn't be a known or workable etch. A star marks what is bound to the surface. Each gas is the one written molecule, though some would condense or form dimers, as those of Al and Ga do strongly. Plane-wave PAW DFT on slabs in the DFT code, with no zero-point terms. A learned potential proposed the structures, r²SCAN+rVV10 converged them, and any other method is a single point on those. This sort missed our check against the temperatures at which chlorosilanes begin to exchange Cl for F on fluoride powders, which tests only an order. Over 14 cases, the path's highest point over the free reagent in r²SCAN+rVV10 put 16 of 22 like pairs (73%) in the measured order, where the mark was 75% and chance gives 50%. No other reagent or sort of surface was tested. Si(CH₃)₄, which doesn't react, lay above SiCl₄ on 5 of the 5 fluorides that have both values, where the mark was 5 of 6. No single step's measured barrier was found. RPBE has no dispersion term, so can put a state that dispersion binds, as it does a large adsorbed molecule, far too high. The methods' agreement is therefore also counted without it. A search with twice the effort and another seed led DFT to a highest saddle or a product over 0.1 eV lower in 8 of 28 repeated cases (by up to 1.19 eV), and to another sort of outcome in 3. On bare oxides alone, it found a lower one in 4 of 7. "], "members": [{"member": "BBr₃", "note": "F* + BBr₃ → Br* + BFBr₂. It's on the prepared surface, which can rebuild to a lower form. Its own record lists a doubt.", "r²SCAN+rVV10": -0.27, "HSE06-D3(BJ)": -0.36, "rev-vdW-DF2": -0.22, "RPBE": -0.01, "ωB97M-V": -0.28}, {"member": "HBr", "note": "F* + HBr → Br* + HF. Once the gas had left, the ligand moved to another atom. It's on the prepared surface, which can rebuild to a lower form. Its own record lists a doubt.", "r²SCAN+rVV10": 0.35, "HSE06-D3(BJ)": 0.13, "rev-vdW-DF2": 0.38, "RPBE": 0.74, "ωB97M-V": 0.29}, {"member": "SiBr₄", "note": "F* + SiBr₄ → Br* + SiFBr₃. It's on the prepared surface, which can rebuild to a lower form. The surface after is in the lowest form that was found with the ligand on that atom, and not the path's own. Its own record lists a doubt.", "r²SCAN+rVV10": -0.13, "rev-vdW-DF2": -0.05, "RPBE": 0.15, "HSE06-D3(BJ)": -0.15, "ωB97M-V": -0.11}], "agreement": {"margin": 0.03, "all methods but RPBE": {"on_each_member's_sign": {"agree": 3, "disagree": 0}, "on_each_pair's_order": {"agree": 3, "disagree": 0}}, "all methods": {"on_each_member's_sign": {"agree": 1, "disagree": 1, "too_close_to_tell": 1}, "on_each_pair's_order": {"agree": 3, "disagree": 0}}, "HSE06-D3(BJ) against r²SCAN+rVV10": {"on_each_member's_sign": {"agree": 3, "disagree": 0}, "on_each_pair's_order": {"agree": 3, "disagree": 0}, "mean_difference": -0.11, "mean_absolute_difference_as_percent_of_the_mean_size": 44.0, "mean_absolute_difference_in_changes_between_members_as_percent_of_their_mean_size": 32.3}, "rev-vdW-DF2 against r²SCAN+rVV10": {"on_each_member's_sign": {"agree": 3, "disagree": 0}, "on_each_pair's_order": {"agree": 3, "disagree": 0}, "mean_difference": 0.0533, "mean_absolute_difference_as_percent_of_the_mean_size": 21.3, "mean_absolute_difference_in_changes_between_members_as_percent_of_their_mean_size": 8.1}, "ωB97M-V against r²SCAN+rVV10": {"on_each_member's_sign": {"agree": 3, "disagree": 0}, "on_each_pair's_order": {"agree": 3, "disagree": 0}, "mean_difference": -0.0167, "mean_absolute_difference_as_percent_of_the_mean_size": 12.0, "mean_absolute_difference_in_changes_between_members_as_percent_of_their_mean_size": 12.9}, "RPBE against r²SCAN+rVV10": {"on_each_member's_sign": {"agree": 1, "disagree": 1, "too_close_to_tell": 1}, "on_each_pair's_order": {"agree": 3, "disagree": 0}, "mean_difference": 0.31, "mean_absolute_difference_as_percent_of_the_mean_size": 124.0, "mean_absolute_difference_in_changes_between_members_as_percent_of_their_mean_size": 21.0}}}]}